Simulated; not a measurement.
{"formula": "BaScHO2", "space_group": "P3_221", "property": "refractive index and optical absorption", "method": {"name": "r²SCAN by independent particles, moved to HSE06's gap, without excitons, local fields, phonons or spin–orbit coupling", "program": "dft", "known_error": "In our tests on 54 crystals with direct gaps over 1.2 eV, it missed the refractive index measured below the gap by 3% on average, while Abbe numbers were about a quarter too high, and absorption near the edge was often only half the measured."}, "notes": ["The remaining notes are on the crystal's structure and ground state.", "The gap in r²SCAN is typically 20 to 30% too narrow, by our tests."], "structure": {"cell": {"a": 5.896, "c": 7.174}, "sites": [["Ba", "3a", 0.3383, 0, "2/3"], ["Sc", "3b", 0.3628, 0, "1/6"], ["O", "6c", 0.1479, 0.6557, 0.0181], ["H", "3a", 0.8569, 0, "2/3"]], "relaxed_in": "r²SCAN", "starting_structure": "a calculated one from the Open Quantum Materials Database"}, "values": {"refractive_index_at_long_wavelengths": 2.02, "electronic_permittivity": 4.07, "refractive_index_at_589_nm": 2.07, "refractive_index_at_589_nm_by_polarisation": {"across c": 2.05, "along c": 2.09}, "birefringence_at_long_wavelengths": 0.036, "birefringence_at_589_nm": 0.041, "abbe_number": 30, "onset_of_direct_absorption_at_1_per_μm_eV": 5.27, "onset_above_band_gap_eV": 0.12, "onset_of_direct_absorption_at_10_per_μm_eV": 5.29, "direct_absorption_at_589_nm_per_μm": 0, "efficiency_of_an_ideal_solar_cell_0.5_μm_thick_by_direct_absorption_percent": 0.0}, "ground_state": {"method": "r²SCAN", "program": "dft", "energy_above_hull_meV_per_atom": 0, "magnetic_order": "none"}, "notes_on_the_results": {"notes": ["Every transition is moved up by 0.83 eV, which makes the least direct gap 5.27 eV, as in HSE06. The band gap in HSE06 is 5.15 eV, and without phonons nothing is absorbed between the two.", "The transition across r²SCAN's least direct gap, at L, is allowed: its Kane energy 2|p|²/m is 1.74 eV, as a mean over polarisations (1.6 across c and 2.1 along c).", "Up to 12 eV, the mean ε₂, smoothed by 0.1 eV, has peaks of 4.6 at 6.1 eV, 6.2 at 7.7 eV and 4.6 at 10.3 eV.", "The onsets share the error of HSE06's gap. In our tests on crystals other than halides to which it gave 4 to 6 eV, HSE06 missed 14 measured band gaps by 0.4 eV on average, nearly always too narrow, and 28 edges of absorption by as much, either way."]}, "run_times": {"this_property": ["HSE06 single point with band energies (15 atoms, 36 k-points, bands at 3 k-points): 14 s on 16 vCPUs (AMD EPYC).", "r²SCAN single point with independent-particle optics (15 atoms, 100 k-points, 128 bands, k·p interpolation between the k-points): 52 s on 4 vCPUs (Intel Xeon).", "r²SCAN single point with independent-particle optics (15 atoms, 100 k-points, 1 k-point for the optics, 57 empty bands): 21 s on 4 vCPUs (Intel Xeon).", "Together these used 8.6 vCPU-minutes."]}}